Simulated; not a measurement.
{"formula": "Tl2US3", "space_group": "P2_1/m", "property": "refractive index and optical absorption", "method": {"name": "r²SCAN+rVV10 by independent particles, moved to HSE06's gap, without excitons, local fields, phonons or spin–orbit coupling", "program": "dft", "known_error": "We have no test on magnets, and in our tests on 54 other crystals with direct gaps over 1.2 eV, it missed the refractive index measured below the gap by 3% on average."}, "notes": ["Spin–orbit coupling, which is left out, splits a partly filled f shell, and may change the gap and this spectrum markedly.", "The onsets share the error of HSE06's gap. We have no test on such magnets, and in our tests on four magnetic dioxides of actinides HSE06 missed the measured gap by 0.3 eV on average.", "The remaining notes are on the crystal's structure and ground state.", "A partly filled 5f shell has several states in r²SCAN, and a calculation can end in one that is up to 0.1 eV per atom above the lowest, with another gap and another ranking of the magnetic orders.", "The ground state's moments on uranium are the spins alone, without the orbital moments that spin–orbit coupling brings. The real moments on uranium, and their order, may be quite different, or they may vanish.", "r²SCAN puts the filled 5f levels of uranium too high and the empty ones too low, so the real gap may be much wider than r²SCAN's.", "The ground state's two gaps alone don't show whether spin–orbit coupling has inverted the bands.", "With spin–orbit coupling a gap in r²SCAN+rVV10 is usually too narrow, unless the bands are inverted, so it needn't be nearer the real one than the gap without.", "r²SCAN+rVV10 can choose the wrong magnetic order, or give one to a crystal that really has none."], "caution": "Some of these results are doubtful; see the notes after them.", "values": {"refractive_index_at_long_wavelengths": 2.58, "electronic_permittivity": 6.66, "refractive_index_at_589_nm": 2.83, "refractive_index_at_589_nm_by_polarisation": {"at 22° from a": 2.68, "at 26° from c": 2.8, "along b": 3.01}, "birefringence_at_long_wavelengths": 0.109, "birefringence_at_589_nm": 0.327, "abbe_number": null, "onset_of_direct_absorption_at_1_per_μm_eV": 2.19, "onset_above_band_gap_eV": 0.11, "onset_of_direct_absorption_at_10_per_μm_eV": 3.01, "direct_absorption_at_589_nm_per_μm": 0, "efficiency_of_an_ideal_solar_cell_0.5_μm_thick_by_direct_absorption_percent": 15.8}, "structure": {"cell": {"a": 7.893, "b": 4.107, "c": 10.344, "beta": 94.41}, "sites": [["Tl", "2e", 0.0616, 0.25, 0.1637], ["Tl", "2e", 0.759, 0.25, 0.5045], ["U", "2e", 0.4203, 0.25, 0.8318], ["S", "2e", 0.1319, 0.25, 0.6912], ["S", "2e", 0.4538, 0.25, 0.3006], ["S", "2e", 0.6926, 0.25, 0.0146]], "relaxed_in": "r²SCAN+rVV10", "starting_structure": "a calculated one, made by putting other elements into a structure from the Materials Project or the Crystallography Open Database and relaxing it with the learned potential PET-OMat"}, "ground_state": {"method": "r²SCAN+rVV10", "program": "dft", "energy_above_hull_meV_per_atom": 15, "magnetic_order": "antiferromagnetic"}, "notes_on_the_results": {"notes": ["Every transition is moved up by 1.47 eV, which makes the least direct gap 2.19 eV, as in HSE06. The band gap in HSE06 is 2.09 eV, and without phonons nothing is absorbed between the two.", "The transition across r²SCAN+rVV10's least direct gap is weak: its Kane energy 2|p|²/m is 0.02 eV, as a mean over polarisations. Several states lie at each end, and the Kane energy is summed over those at one end. The first transition at that point whose mean Kane energy is 1 eV or more lies 2.73 eV higher.", "Some polarisation reaches 1 per μm at 2.19 eV, and at 2.52 eV all of them do, a spread of 0.33 eV. The first polarisation lies along b and the last along a, 90° apart.", "Up to 9 eV, the mean ε₂, smoothed by 0.1 eV, has peaks of 1.3 at 2.6 eV and 12 at 6.3 eV.", "The mean index rises by 0.2485 from 656 to 486 nm, for an Abbe number of 7.4, which doesn't count, since the crystal absorbs at or near those wavelengths.", "Sunlight (AM1.5G) offers 12.8 mA/cm² above the band gap of 2.09 eV, of which a film 500 nm thick on a mirror, with no reflection at its front, absorbs 9.7 by direct transitions. With only the radiative loss of a perfect absorber with that gap, a film's efficiency would be 15.8%. That is as uncertain as the absorption near the edge.", "The shift exceeds the gap that it corrects, so the strength of the absorption near the edge is uncertain. Where that absorption is strong, the index is uncertain too, even at long wavelengths. In a magnet one shift for all transitions is crude, and those within an ion's own shell, which colour many such crystals, are missing. With Tl and uranium, spin–orbit coupling could lower the edge by anything from almost nothing to about 1.2 eV, and no value from this spectrum is corrected for that. If p, d or f levels of Tl and uranium form a band edge, spin–orbit coupling mixes them, which can brighten a weak or forbidden transition, though not one that parity forbids, and can shrink the spread between polarisations. r²SCAN+rVV10 misplaces the f levels of uranium, so the transitions from or to them are unreliable."]}, "run_times": {"this_property": ["HSE06 single point with band energies, 2 runs (24 atoms, 15 k-points, bands at 12 k-points, spin-polarised): 22 to 34 min each on 32 vCPUs.", "PBEsol+U single point, 2 runs (24 atoms, 4 k-points, spin-polarised): 35 s to 2.6 min each on 4 vCPUs (Intel Xeon Platinum 8259CL).", "PBEsol+U single point (24 atoms, 4 k-points, spin-polarised): 12 s on one H100 GPU.", "PBEsol+U search for the lowest filling of the orbitals (24 atoms, 4 k-points, spin-polarised, light settings): 6.2 min on 4 vCPUs (AMD EPYC).", "r²SCAN+rVV10 single point with independent-particle optics, 2 runs (24 atoms, 60 k-points, spin-polarised): 8.7 min (1 k-point for the optics, 85 empty bands) and 82 min (167 empty bands, k·p interpolation between the k-points) on 16 vCPUs (Intel Xeon).", "Together these used 54 vCPU-hours and 12 s of an H100."]}}